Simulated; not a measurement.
{"formula": "Sc2Rh3Sn", "space_group": "P-3m1", "property": "plasma frequency and Fermi velocity", "method": {"name": "r²SCAN", "program": "The DFT code and BoltzTraP2 26.3.1", "known_error": "In our tests on 28 metals, its plasma frequencies missed the measured ones by 13% in the median and were mostly too high, most of all in the magnets Fe and FeSn, at 1.7 and 2.6 times the measured."}, "notes": ["BoltzTraP2 interpolated the bands from 1661 irreducible k-points. The sums over the Fermi surface are at 300 K, without spin–orbit coupling. The plasma frequency is Drude's, unscreened. All electrons are taken to have one mean free path λ, which isn't calculated. Correlations that make electrons heavier are left out."], "values": {"plasma_frequency_eV": 3.78, "rms_fermi_velocity_1e5_m_per_s": 3.58, "resistivity_times_mean_free_path_1e-16_ohm_m2": 14.6, "lowest_plasma_frequency_eV": 3.6, "highest_plasma_frequency_eV": 4.11, "resistivity_times_mean_free_path_along_best_axis_1e-16_ohm_m2": 11.7, "resistivity_times_mean_free_path_along_worst_axis_1e-16_ohm_m2": 16.6}, "structure": {"cell": {"a": 4.531, "c": 5.545}, "sites": [["Sc", "2d", "1/3", "2/3", 0.1761], ["Rh", "1a", 0, 0, 0], ["Rh", "2d", "1/3", "2/3", 0.6813], ["Sn", "1b", 0, 0, 0.5]], "relaxed_in": "r²SCAN", "starting_structure": "a calculated one from the Alexandria database"}, "ground_state": {"method": "r²SCAN", "program": "dft", "energy_above_hull_meV_per_atom": 15, "magnetic_order": "none"}, "notes_on_the_results": {"notes": ["The plasma frequency is 3.60 eV in the ab plane and 4.11 along c, with a root mean square of 3.78. On their own k-mesh, these sums have 0.70 states per eV and atom at the Fermi level.", "The resistivity times λ is 16.6 × 10⁻¹⁶ Ω m² in the ab plane and 11.7 along c, with a harmonic mean of 14.6."]}, "run_times": {"this_property": ["r²SCAN single point with band energies, 5 runs (6 atoms, 525 k-points): from 10 s (bands at 102 k-points) to 27 s (bands at 320 k-points) on 4 vCPUs (AMD EPYC), summing to 97 s.", "r²SCAN single point with band energies, 2 runs (6 atoms, 525 k-points): 10 s (bands at 606 k-points) and 15 s (bands at 1,661 k-points) on 16 vCPUs (AMD EPYC).", "BoltzTraP2, band interpolation and Boltzmann transport, 4 runs (6 atoms): from 4 s (3 bands, 102 irreducible k-points) to 18 s (4 bands, 1,661 irreducible k-points) on 4 vCPUs (AMD EPYC), summing to 30 s.", "Together these used 15 vCPU-minutes."]}}